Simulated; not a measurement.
{"formula": "Ta5NbW4", "space_group": "P4/mmm", "property": "plasma frequency and Fermi velocity", "method": {"name": "r²SCAN", "program": "The DFT code and BoltzTraP2 26.3.1", "known_error": "In our tests on 28 metals, its plasma frequencies missed the measured ones by 13% in the median and were mostly too high, most of all in the magnets Fe and FeSn, at 1.7 and 2.6 times the measured."}, "notes": ["BoltzTraP2 interpolated the bands from 304 irreducible k-points. The sums over the Fermi surface are at 300 K, without spin–orbit coupling. The plasma frequency is Drude's, unscreened. All electrons are taken to have one mean free path λ, which isn't calculated. Correlations that make electrons heavier are left out."], "values": {"plasma_frequency_eV": 6.63, "rms_fermi_velocity_1e5_m_per_s": 5.68, "resistivity_times_mean_free_path_1e-16_ohm_m2": 6.89, "lowest_plasma_frequency_eV": 4.93, "highest_plasma_frequency_eV": 7.34, "resistivity_times_mean_free_path_along_best_axis_1e-16_ohm_m2": 5.59, "resistivity_times_mean_free_path_along_worst_axis_1e-16_ohm_m2": 13.0}, "structure": {"cell": {"a": 3.233, "c": 16.301}, "sites": [["Ta", "1a", 0, 0, 0], ["Ta", "2g", 0, 0, 0.1976], ["Ta", "2g", 0, 0, 0.3944], ["Nb", "1d", 0.5, 0.5, 0.5], ["W", "2h", 0.5, 0.5, 0.0988], ["W", "2h", 0.5, 0.5, 0.2975]], "relaxed_in": "r²SCAN", "starting_structure": "a calculated one from the Alexandria database"}, "ground_state": {"method": "r²SCAN", "program": "dft", "energy_above_hull_meV_per_atom": 12, "magnetic_order": "none"}, "notes_on_the_results": {"notes": ["The plasma frequency is 7.34 eV in the ab plane and 4.93 along c, with a root mean square of 6.63. On their own k-mesh, these sums have 0.89 states per eV and atom at the Fermi level.", "The resistivity times λ is 5.59 × 10⁻¹⁶ Ω m² in the ab plane and 13.0 along c, with a harmonic mean of 6.89."]}, "run_times": {"this_property": ["r²SCAN single point with band energies (10 atoms, 288 k-points, bands at 56 k-points): 10 s on 4 vCPUs (AMD EPYC).", "r²SCAN single point with band energies, 4 runs (10 atoms, 288 k-points): from 10 s (bands at 128 k-points) to 18 s (bands at 320 k-points) on 16 vCPUs (AMD EPYC), summing to 60 s.", "BoltzTraP2, band interpolation and Boltzmann transport, 3 runs (10 atoms, 15 bands): from 9 s (56 irreducible k-points) to 10 s (304 irreducible k-points) on 4 vCPUs (Intel Xeon), summing to 28 s.", "Together these used 19 vCPU-minutes."]}}